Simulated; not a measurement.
{"formula": "MgPdTeO6", "space_group": "P-31c", "property": "infrared spectrum", "method": {"name": "r²SCAN, from the harmonic vibrations at Γ and the Born charges", "program": "dft", "known_error": "In our tests of r²SCAN on 200 measured infrared and Raman lines of 41 crystals, half of the frequencies were within 1.6% and nine in ten within 7%, soft ones worst, but no intensity was compared with a measurement."}, "notes": ["By symmetry, the optical modes are 3A1g + 8Eg, seen in Raman spectra alone; 5A2u + 9Eu, seen in infrared spectra alone; and 4A1u + 5A2g, seen in neither.", "Only a few kinds of bond are examined in naming a mode's motion, so it may also stretch others.", "The lines are at their harmonic, transverse frequencies. Stability away from Γ wasn't calculated. Intensities are areas, averaged over directions and for a mole of the formula as it's written. A relative one has the largest as 100, and is null where symmetry forbids the line. Brackets give the direction of the field that is absorbed. Only the main shares of the kinetic energy are given.", "The values leave out spin–orbit coupling.", "The remaining notes are on the crystal's structure and ground state.", "In our tests on compounds of Rh, Ir, Pd, Pt or Au with oxygen or a halogen, the gap in r²SCAN was typically 30 to 50% narrower than HSE06's, which may itself be too wide."], "values": {"infrared_active_lines": 14, "strongest_line_cm-1": 533, "its_intensity_km_per_mol": 3051, "total_intensity_km_per_mol": 5466, "highest_polar_longitudinal_frequency_cm-1": 714, "lines": [{"frequency_cm-1": 82, "symmetry": "Eg", "relative_intensity": null, "raman_active": true, "kinetic_energy": "Te 40%, Pd 34%, O 26%"}, {"frequency_cm-1": 127, "symmetry": "A2g", "relative_intensity": null, "raman_active": false, "kinetic_energy": "Te 48%, Pd 31%, O 21%"}, {"frequency_cm-1": 187, "symmetry": "A2g", "relative_intensity": null, "raman_active": false, "kinetic_energy": "Pd 52%, Te 39%"}, {"frequency_cm-1": 191, "symmetry": "A2u (∥ c)", "relative_intensity": 3, "raman_active": false, "kinetic_energy": "Te 40%, Pd 39%"}, {"frequency_cm-1": 224, "symmetry": "Eu (⊥ c)", "relative_intensity": 0, "raman_active": false, "kinetic_energy": "Mg 56%, O 43%"}, {"frequency_cm-1": 241, "symmetry": "A2u (∥ c)", "relative_intensity": 7, "raman_active": false, "kinetic_energy": "Mg 50%, O 37%"}, {"frequency_cm-1": 252, "symmetry": "Eu (⊥ c)", "relative_intensity": 0, "raman_active": false, "kinetic_energy": "O 56%, Mg 35%"}, {"frequency_cm-1": 259, "symmetry": "Eu (⊥ c)", "relative_intensity": 13, "raman_active": false, "kinetic_energy": "Mg 93%"}, {"frequency_cm-1": 280, "symmetry": "A2u (∥ c)", "relative_intensity": 4, "raman_active": false, "kinetic_energy": "O 53%, Mg 37%"}, {"frequency_cm-1": 289, "symmetry": "Eg", "relative_intensity": null, "raman_active": true, "kinetic_energy": "O 84%"}, {"frequency_cm-1": 299, "symmetry": "A2g", "relative_intensity": null, "raman_active": false, "kinetic_energy": "O 98%"}, {"frequency_cm-1": 313, "symmetry": "A1u", "relative_intensity": null, "raman_active": false, "kinetic_energy": "Mg 87%"}, {"frequency_cm-1": 327, "symmetry": "Eu (⊥ c)", "relative_intensity": 15, "raman_active": false, "kinetic_energy": "Te 47%, O 25%, Pd 21%"}, {"frequency_cm-1": 330, "symmetry": "Eg", "relative_intensity": null, "raman_active": true, "kinetic_energy": "Te 43%, O 31%, Pd 26%"}, {"frequency_cm-1": 355, "symmetry": "Eu (⊥ c)", "relative_intensity": 3, "raman_active": false, "kinetic_energy": "O 77%, Pd 21%"}, {"frequency_cm-1": 378, "symmetry": "A1u", "relative_intensity": null, "raman_active": false, "kinetic_energy": "O 90%"}, {"frequency_cm-1": 384, "symmetry": "Eg", "relative_intensity": null, "raman_active": true, "kinetic_energy": "O 86%"}, {"frequency_cm-1": 402, "symmetry": "A1g", "relative_intensity": null, "raman_active": true, "kinetic_energy": "O 100%"}, {"frequency_cm-1": 533, "symmetry": "Eu (⊥ c)", "relative_intensity": 100, "raman_active": false, "kinetic_energy": "O 81%, Pd 17%", "motion": "stretches Pd–O"}, {"frequency_cm-1": 536, "symmetry": "Eg", "relative_intensity": null, "raman_active": true, "kinetic_energy": "O 87%", "motion": "stretches Pd–O"}, {"frequency_cm-1": 562, "symmetry": "Eg", "relative_intensity": null, "raman_active": true, "kinetic_energy": "O 98%", "motion": "stretches Pd–O"}, {"frequency_cm-1": 562, "symmetry": "A2g", "relative_intensity": null, "raman_active": false, "kinetic_energy": "O 91%", "motion": "stretches Te–O and Pd–O"}, {"frequency_cm-1": 571, "symmetry": "Eu (⊥ c)", "relative_intensity": 0, "raman_active": false, "kinetic_energy": "O 99%", "motion": "stretches Pd–O"}, {"frequency_cm-1": 580, "symmetry": "A2u (∥ c)", "relative_intensity": 0, "raman_active": false, "kinetic_energy": "O 91%", "motion": "stretches Pd–O and Te–O"}, {"frequency_cm-1": 582, "symmetry": "A1g", "relative_intensity": null, "raman_active": true, "kinetic_energy": "O 100%", "motion": "stretches Pd–O"}, {"frequency_cm-1": 591, "symmetry": "A1u", "relative_intensity": null, "raman_active": false, "kinetic_energy": "O 99%", "motion": "stretches Pd–O"}, {"frequency_cm-1": 610, "symmetry": "Eg", "relative_intensity": null, "raman_active": true, "kinetic_energy": "O 95%", "motion": "stretches Te–O"}, {"frequency_cm-1": 612, "symmetry": "Eu (⊥ c)", "relative_intensity": 6, "raman_active": false, "kinetic_energy": "O 97%", "motion": "stretches Te–O"}, {"frequency_cm-1": 626, "symmetry": "A2u (∥ c)", "relative_intensity": 18, "raman_active": false, "kinetic_energy": "O 77%", "motion": "stretches Te–O"}, {"frequency_cm-1": 667, "symmetry": "Eg", "relative_intensity": null, "raman_active": true, "kinetic_energy": "O 92%", "motion": "stretches Te–O"}, {"frequency_cm-1": 679, "symmetry": "Eu (⊥ c)", "relative_intensity": 9, "raman_active": false, "kinetic_energy": "O 93%", "motion": "stretches Te–O"}, {"frequency_cm-1": 682, "symmetry": "A1g", "relative_intensity": null, "raman_active": true, "kinetic_energy": "O 100%", "motion": "stretches Te–O"}, {"frequency_cm-1": 682, "symmetry": "A1u", "relative_intensity": null, "raman_active": false, "kinetic_energy": "O 98%", "motion": "stretches Te–O"}, {"frequency_cm-1": 698, "symmetry": "A2g", "relative_intensity": null, "raman_active": false, "kinetic_energy": "O 80%"}]}, "structure": {"cell": {"a": 5.081, "c": 9.034}, "sites": [["Mg", "2b", 0, 0, 0], ["Pd", "2c", "1/3", "2/3", 0.25], ["Te", "2d", "2/3", "1/3", 0.25], ["O", "12i", 0.0089, 0.3551, 0.6326]], "relaxed_in": "r²SCAN", "starting_structure": "a calculated one from the Alexandria database"}, "ground_state": {"method": "r²SCAN", "program": "dft", "energy_above_hull_meV_per_atom": 0, "magnetic_order": "none"}, "notes_on_the_results": {"notes": ["The Born charges, as means over directions and each element's atoms, are 2.61 for Mg, 2.69 for Pd, 4.86 for Te and −1.69 for O. A line's dipole needn't follow from the mean Born charges, since their principal values run from 1.38 to 3.35 for Pd, from 2.51 to 6.03 for Te and from −2.64 to −0.81 for O."]}, "run_times": {"this_property": ["r²SCAN DFPT Γ-point phonons, permittivity and Born charges with their ground state (18 atoms, 75 k-points, further k-points of its own for the field's response): 45 s on 16 vCPUs (AMD EPYC)."]}}